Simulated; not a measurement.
{"material": "amorphous Hf₆₆Si₂₅Al₉ oxide", "family": "amorphous high-κ oxides", "design": {"base": "Hf", "second": "Si", "second_percent": 25, "third": "Al", "third_percent": 9, "fourth": null, "fourth_percent": 0, "nitrogen": 0}, "nominal_atomic_percent": {"Al": 3.05, "Hf": 22.34, "O": 66.16, "Si": 8.46}, "method": "One cell of this glass, which learned potentials quenched from the melt and DFT then relaxed. One cell's values scatter about the glass's. Springs kept the hot anions from pairing. So fast a quench leaves more disorder than a real glass has, and the composition may really crystallise or unmix. VASP then calculated the cells in r²SCAN+rVV10 at one k-point, without spin. A learned potential proposes how the ions follow a strain or a field, and directions in which it slides are pinned. That can leave one cell's modulus a fifth too high. The moduli are Voigt's averages, an upper bound. Neighbours are counted within 1.32 times the cation's usual distance to its three nearest anions, and their means are over the cations. The mean bond length averages each kind of bond's median. The formation energy is from the elements' crystals and molecules, with no correction. The electrons' responses are plain r²SCAN's. The spectrum is of independent electrons on a finer mesh, with the empty bands raised by HSE06's shift. Tauc's line is fitted where α is 30,000 to 200,000 per cm, and no gap is given where it ends well below the cells' lowest transitions. The index is at 633 nm, from ε∞ in a finite field, with that spectrum's dispersion.", "check_against_measurements": {"summary": "Against measurements on dense films and bulk glasses of oxides and oxynitrides, this method's mean error, and its root-mean-square error in a change, were: density 1% low and 5% (45 cases); Young's modulus 18% low and 21% (29 cases); index 1% high and 3% (34 cases); dielectric constant κ 3% low and 37% (76 cases); Tauc gap 13% low and 23% (31 cases, and 1 with no value). Over amorphous materials of all sorts, they were 1% high and 2% for 50 bond lengths, and 1% high and 13% for 53 coordination numbers. No formation energy or thermal conductivity was compared.", "properties": {"density": {"bar": "met", "least_change_taken_as_resolved": "12%"}, "Young's modulus": {"bar": "missed, with an error in a change of 21% (23% among films), against a bar of 11% and 64% for predicting no change", "least_change_taken_as_resolved": "26%"}, "refractive index": {"bar": "missed, with an error in a change of 4.1% among films, against a bar of 3.5% and 19% for predicting no change", "least_change_taken_as_resolved": "7%"}, "dielectric constant κ": {"bar": "missed, with an error in a change of 37% (45% among films), against a bar of 15% and 90% for predicting no change", "least_change_taken_as_resolved": "57%"}, "Tauc gap": {"bar": "missed, with an error in a change of 23%, against a bar of 9% and 39% for predicting no change", "least_change_taken_as_resolved": "26%"}, "mean bond length": {"bar": "missed, with an error in a change of 2.7% among films, against a bar of 2% and 22% for predicting no change", "least_change_taken_as_resolved": "4%"}, "mean coordination number": {"bar": "missed, with an error in a change of 13% (15% among films), against a bar of 10% and 69% for predicting no change", "least_change_taken_as_resolved": "17%"}}}, "atoms_in_the_cell": {"Al": 2, "Hf": 22, "O": 65, "Si": 9}, "density_g_per_cm3": 7.08, "youngs_modulus_gpa": 91.384, "mean_coordination": 5.515, "mean_bond_length_angstrom": 1.994, "formation_energy_ev_per_atom": -3.445, "bulk_modulus_gpa": 87.204, "shear_modulus_gpa": 34.475, "failures": [], "structure_from_the_learned_potential": {"cubic_cell_side_angstrom": 10.784, "positions_angstrom": {"Al": [[8.942, 0.699, 3.469], [9.726, 1.626, 9.048]], "Hf": [[5.638, 4.903, 6.603], [9.529, 5.184, 9.286], [3.704, 8.136, 3.326], [8.341, 8.385, 2.463], [0.888, 7.885, 4.647], [2.7, 9.458, 9.793], [5.876, 0.033, 3.021], [9.241, 8.964, 9.47], [0.454, 1.154, 1.575], [8.206, 2.755, 6.359], [1.26, 3.486, 9.713], [8.707, 6.954, 6.651], [6.984, 5.139, 1.176], [10.154, 10.478, 6.639], [4.104, 3.446, 0.291], [0.388, 4.574, 6.62], [3.331, 2.167, 4.706], [2.898, 9.764, 6.634], [2.735, 6.258, 8.517], [6.726, 2.97, 3.485], [0.529, 8.257, 1.387], [3.207, 1.815, 7.808]], "O": [[8.172, 1.925, 4.555], [5.105, 0.093, 5.013], [3.338, 7.388, 10.228], [9.721, 1.635, 7.112], [4.592, 0.088, 7.479], [1.668, 3.151, 7.619], [6.861, 3.934, 5.229], [7.329, 1.27, 2.435], [10.585, 6.541, 5.723], [4.207, 1.58, 1.197], [2.44, 0.92, 5.964], [10.031, 10.671, 8.863], [4.648, 9.835, 10.383], [6.963, 1.197, 6.761], [9.91, 10.58, 2.047], [2.831, 8.318, 8.04], [4.279, 7.02, 1.842], [5.617, 8.5, 3.959], [6.836, 6.415, 6.751], [4.267, 2.835, 6.396], [7.398, 9.596, 9.741], [1.792, 8.783, 2.884], [8.065, 7.718, 4.782], [5.573, 2.87, 9.905], [0.123, 1.831, 10.543], [0.711, 5.514, 8.533], [2.948, 2.295, 9.752], [6.575, 9.374, 6.383], [8.059, 1.901, 9.502], [7.417, 6.733, 2.157], [0.065, 4.762, 2.839], [4.981, 1.984, 3.592], [2.164, 5.714, 6.447], [8.952, 7.019, 8.851], [0.932, 9.292, 6.163], [4.025, 10.077, 2.469], [10.204, 7.926, 3.165], [5.728, 3.862, 1.932], [7.587, 9.955, 3.865], [9.864, 10.701, 4.773], [9.149, 8.87, 7.265], [6.932, 3.665, 7.831], [6.655, 9.547, 1.473], [1.275, 6.464, 1.298], [1.889, 3.655, 1.207], [2.194, 1.244, 2.902], [9.321, 8.244, 0.689], [0.803, 8.747, 10.222], [9.199, 4.971, 7.204], [5.977, 7.628, 10.625], [8.318, 4.127, 2.688], [7.779, 4.43, 10.206], [10.201, 3.356, 8.743], [3.064, 8.443, 5.199], [2.799, 4.798, 9.964], [2.278, 6.455, 3.939], [4.456, 5.424, 5.009], [2.063, 10.689, 0.762], [9.923, 3.782, 5.069], [10.117, 2.222, 2.885], [4.415, 5.556, 7.987], [5.153, 5.342, 0.121], [2.223, 0.031, 8.402], [2.248, 3.869, 4.688], [10.609, 4.7, 0.175]], "Si": [[0.859, 4.92, 1.443], [7.045, 3.106, 9.357], [4.613, 6.865, 0.286], [6.141, 9.261, 10.701], [9.764, 3.733, 3.437], [6.884, 8.796, 4.915], [5.867, 0.095, 6.457], [2.867, 5.357, 4.995], [3.184, 0.525, 1.794]]}}, "structure_relaxed_by_dft": {"cubic_cell_side_angstrom": 10.734, "positions_angstrom": {"Al": [[8.942, 0.74, 3.526], [9.646, 1.717, 9.001]], "Hf": [[5.729, 5.128, 6.56], [9.423, 5.276, 9.31], [3.783, 8.009, 3.336], [8.415, 8.4, 2.424], [0.96, 7.662, 4.554], [2.729, 9.349, 9.637], [5.944, 10.719, 2.746], [9.326, 9.019, 9.368], [0.449, 1.22, 1.614], [8.022, 2.695, 6.405], [1.201, 3.527, 9.729], [8.782, 7.071, 6.639], [6.895, 5.098, 1.264], [10.516, 10.605, 6.629], [4.04, 3.407, 0.357], [0.246, 4.494, 6.694], [3.286, 1.853, 4.739], [2.925, 9.628, 6.462], [2.704, 6.194, 8.418], [6.622, 2.911, 3.527], [0.638, 8.364, 1.339], [2.995, 1.695, 7.855]], "O": [[8.087, 1.913, 4.581], [4.473, 10.661, 5.302], [3.325, 7.314, 10.161], [9.664, 1.737, 7.073], [4.453, 0.004, 7.716], [1.536, 3.085, 7.676], [6.801, 3.947, 5.244], [7.348, 1.34, 2.347], [10.54, 6.459, 5.722], [4.193, 1.476, 1.238], [2.052, 0.828, 6.003], [10.06, 0.028, 8.832], [4.656, 9.747, 10.321], [6.614, 1.31, 6.684], [9.909, 10.556, 2.101], [2.886, 8.212, 7.933], [4.437, 6.974, 1.809], [5.704, 8.635, 3.872], [6.839, 6.684, 6.656], [4.078, 2.565, 6.423], [7.416, 9.564, 9.551], [1.906, 8.68, 2.91], [8.156, 7.841, 4.746], [5.516, 2.817, 9.947], [0.056, 1.892, 10.538], [0.678, 5.539, 8.521], [2.841, 2.222, 9.807], [6.53, 9.496, 6.303], [7.95, 1.946, 9.314], [7.506, 6.738, 2.061], [0.008, 4.84, 2.868], [5.067, 1.67, 3.718], [2.13, 5.435, 6.351], [8.909, 7.098, 8.796], [1.024, 9.112, 5.931], [4.05, 9.93, 2.431], [10.251, 7.887, 3.084], [5.564, 3.854, 2.049], [7.628, 10.04, 3.794], [9.925, 0.068, 4.839], [9.408, 8.952, 7.202], [6.8, 3.79, 7.838], [6.731, 9.488, 1.317], [1.303, 6.518, 1.288], [1.84, 3.689, 1.249], [2.172, 1.105, 2.884], [9.381, 8.346, 0.654], [0.826, 8.646, 10.048], [9.06, 5.061, 7.25], [5.993, 7.545, 10.437], [8.208, 4.121, 2.725], [7.708, 4.422, 10.238], [10.087, 3.456, 8.734], [3.178, 8.111, 5.219], [2.805, 4.748, 9.896], [2.309, 6.248, 3.83], [4.482, 5.426, 4.989], [1.999, 10.476, 0.765], [9.829, 3.804, 5.08], [10.063, 2.276, 2.905], [4.418, 5.54, 7.935], [5.131, 5.26, 0.104], [1.995, 10.623, 8.264], [2.486, 3.656, 4.43], [10.533, 4.772, 0.223]], "Si": [[0.841, 4.994, 1.491], [6.936, 3.166, 9.334], [4.636, 6.804, 0.224], [6.174, 9.18, 10.502], [9.672, 3.782, 3.458], [6.951, 8.891, 4.88], [5.591, 0.111, 6.541], [2.902, 5.156, 4.902], [3.155, 0.381, 1.769]]}}, "run_times": ["melt and quench on the learned potential PET-MAD-S 1.6, 6 runs (98 to 101 atoms): 4,158 to 5,139 s each on 4 vCPUs (Intel Xeon).", "r²SCAN+rVV10 relaxation in VASP, 6 runs (98 to 101 atoms): 270 to 1,483 s each on 16 vCPUs (AMD EPYC, Intel Xeon).", "r²SCAN response to a field in VASP, 4 runs (100 to 101 atoms): 745 to 1,637 s each on 16 vCPUs (AMD EPYC, Intel Xeon).", "r²SCAN+rVV10 force constants in VASP, 4 runs (100 to 101 atoms): 518 to 784 s each on 16 vCPUs (AMD EPYC, Intel Xeon).", "r²SCAN+rVV10 elastic constants in VASP, 6 runs (98 to 101 atoms): 739 to 1,268 s each on 16 vCPUs (AMD EPYC, Intel Xeon).", "HSE06 levels in VASP, 4 runs (100 to 101 atoms): 141 to 313 s each on 16 vCPUs (AMD EPYC, Intel Xeon).", "r²SCAN optical spectrum in VASP, 4 runs (100 to 101 atoms): 512 to 1,023 s each on 16 vCPUs (AMD EPYC, Intel Xeon)."]}